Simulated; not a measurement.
{"formula": "TlAgTiTe3", "space_group": "P2_1/m", "property": "relaxed structure and formation energy", "method": {"name": "r²SCAN+rVV10", "program": "our DFT code"}, "notes": ["A learned potential took the relaxation's first steps, and DFT finished it. No distortion of lower symmetry was looked for, except any that an order of spins or orbitals brings, so the crystal may be unstable against one.", "The values with spin–orbit coupling rest on a further run, with no atom moved. All the others leave it out. In our tests on six compounds, our DFT code and VASP differed by 0.01 eV per atom on average in the coupling's effect on the formation energy.", "The hull is built from a list of measured and predicted phases of these elements, in the same method. Most of those were relaxed by a learned potential and then loosely by DFT, which in a few left the potential's cell as it was.", "In our tests the cohesive energies of 22 transition metals missed by 0.4 eV per atom on average, and a compound carries its elements' errors in proportion.", "Without spin–orbit coupling, which lowers free atoms of Tl, Pb, Bi and Po, the cohesive energy is too high.", "A label such as Te1 counts that element's sites, in the structure's order.", "The formation energy is relative to hcp Tl, fcc Ag, ω-Ti (lower in r²SCAN+rVV10 than its usual form) and trigonal Te.", "Our list of phases has no other structure of this formula, so none was compared.", "r²SCAN+rVV10 puts Cu's and Ag's filled d levels too high, so such a compound's gap is typically 0.6 to 1.1 eV too narrow, and can close."], "caution": "Some of these results are doubtful; see the notes after them.", "values": {"formation_energy_eV_per_atom": -0.53, "energy_above_hull_meV_per_atom": 6, "cohesive_energy_eV_per_atom": 3.52, "band_gap_eV": 0.22, "gap_is_direct": false, "least_direct_gap_eV": 0.27, "density_g_per_cm3": 7.36, "volume_Å3_per_atom": 27.94, "magnetic_order": "none", "formation_energy_with_spin_orbit_eV_per_atom": -0.505, "band_gap_with_spin_orbit_eV": 0.16, "least_direct_gap_with_spin_orbit_eV": 0.21, "dimensions_of_bonding": 3, "is_polar": false, "nearest_neighbours_Å": {"Ti–Te": 2.72, "Ag–Te": 2.73, "Tl–Te": 3.39}, "neighbours": {"Tl": "8 Te at 3.39 to 4.05 Å, 2 Ag at 3.92 Å and 2 Tl at 4.04 Å", "Ag": "4 Te (1 at 2.73, 2 at 2.83 and 1 at 2.90 Å), 2 Ag at 2.88 Å and 2 Ti at 3.22 Å [AgTe₄ tetrahedron, angles 91 to 120°]", "Ti": "6 Te at 2.72 to 2.86 Å and 2 Ag at 3.22 Å [TiTe₆ octahedron, angles 76 to 110°]", "Te1": "1 Ag at 2.73 Å, 2 Ti at 2.81 Å and 3 Tl (2 at 3.49 and 1 at 4.05 Å)", "Te2": "1 Ti at 2.72 Å, 3 Ag (2 at 2.83 and 1 at 2.90 Å) and 3 Tl (2 at 3.51 and 1 at 3.66 Å)", "Te3": "3 Ti (2 at 2.84 and 1 at 2.86 Å) and 2 Tl at 3.39 Å"}, "lowest_mixture_of_other_formulas": [{"formula": "TiTe2", "space_group": "P-3m1", "share_of_atoms": 0.5, "formation_energy_eV_per_atom": -0.83, "structure_is_from": "the Materials Project"}, {"formula": "TlAgTe", "space_group": "Pnma", "share_of_atoms": 0.5, "formation_energy_eV_per_atom": -0.243, "structure_is_from": "the Materials Project"}], "energy_above_that_mixture_meV_per_atom": 6}, "structure": {"cell": {"a": 8.477, "b": 4.037, "c": 10.408, "beta": 109.75}, "sites": [["Tl", "2e", 0.241, 0.25, 0.2165], ["Ag", "2e", 0.4322, 0.25, 0.8975], ["Ti", "2e", 0.7982, 0.25, 0.33], ["Te", "2e", 0.4108, 0.25, 0.6296], ["Te", "2e", 0.7831, 0.25, 0.0652], ["Te", "2e", 0.9523, 0.25, 0.621]], "relaxed_in": "r²SCAN+rVV10", "before_relaxation": {"source": "a calculated one, made by putting other elements into a structure from the Materials Project or the Crystallography Open Database and relaxing it with the learned potential PET-OMat", "space_group": "P2_1/m", "cell": {"a": 8.706, "b": 4.024, "c": 10.709, "beta": 111.09}, "sites": [["Tl", "2e", 0.2357, 0.25, 0.2189], ["Ag", "2e", 0.4311, 0.25, 0.8955], ["Ti", "2e", 0.798, 0.25, 0.3268], ["Te", "2e", 0.4061, 0.25, 0.6322], ["Te", "2e", 0.7808, 0.25, 0.0675], ["Te", "2e", 0.9519, 0.25, 0.6164]]}}, "notes_on_the_results": {"notes": ["With a gap as narrow as this crystal's, r²SCAN+rVV10 can put the wrong valley lowest, as it does in Ge.", "Through its 8 Te, Tl shares faces with 2 Tl and 1 Ti, edges with 4 Tl, 3 Ag and 3 Ti, and corners with 6 Ag and 6 Ti. Through its 4 Te, Ag shares edges with 3 Tl, 2 Ag and 2 Ti, and corners with 6 Tl, 2 Ag (Ag–Te–Ag 91°) and 1 Ti. Through its 6 Te, Ti shares a face with 1 Tl, edges with 3 Tl, 2 Ag and 4 Ti, and corners with 6 Tl and 1 Ag.", "The relaxed crystal is itself among the listed phases, one from Alexandria.", "No lower state came from starting with parallel or opposed spins.", "The band gap is indirect, from a point near k = (0.42, 0.04, −0.45) to a point near k = (0.2, 0, 0.06). The least direct gap lies at a point near k = (0.35, 0, −0.43). Here k is in the reciprocal axes of the conventional cell.", "Spin–orbit coupling changes the gap by at most a third, and on average narrows the direct gaps by under a third of the least one, so the bands are taken not to be inverted by it."], "on_the_method": {"known_error": "On compounds with a large volume per atom in our tests, it missed measured formation enthalpies by 0.06 eV per atom and volumes by 1.7% on average. Its competing phases and elements may have used any of our builds. Put on one zero, their energies agreed within 0.13 meV per atom in nine of ten, but about one magnetic run in fifty ended in another state."}}, "run_times": {"relaxation_and_ground_state": ["The learned potential PET-MAD, first guess at the structure, which DFT may not use (12 atoms): 18 s on 4 vCPUs (AMD EPYC).", "Our DFT code, r²SCAN+rVV10 single point, 17 runs: from 9 s (12 atoms, 36 k-points, light settings) to 60 s (24 atoms, 18 k-points, spin-polarised, light settings) on 4 vCPUs, summing to 6.9 min.", "Our DFT code, r²SCAN+rVV10 single point (12 atoms, 144 k-points): 3 s on one H100 GPU.", "Our DFT code, r²SCAN+rVV10 relaxation, 2 runs (12 atoms): 12 s (120 k-points, 2 steps) and 14 s (60 k-points, 8 steps) on 16 vCPUs (AMD EPYC).", "Our DFT code, r²SCAN+rVV10 single point with band energies, 3 runs (12 atoms, 70 k-points): from 34 s (bands at 28 k-points) to 42 s (bands at 15 k-points) on 4 vCPUs, summing to 2.0 min.", "Our DFT code, r²SCAN+rVV10 single point with band energies (12 atoms, 70 k-points, bands at 19 k-points): 3 s on one H100 GPU.", "Our DFT code, r²SCAN+rVV10+SOC single point with band energies, 2 runs (12 atoms, 36 k-points): 20 s (with a search for the band edges over many further k-points) and 28 s (bands at 16 k-points) on 16 vCPUs.", "Together these used 57 vCPU-minutes and 5 s of an H100."]}}